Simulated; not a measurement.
{"formula": "Ti3Ir4Al", "space_group": "Pmma", "property": "relaxed structure and formation energy", "method": {"name": "r²SCAN", "program": "our DFT code", "known_error": "On alloys and other crystals with few anions or none in our tests, it missed measured formation enthalpies by 0.05 eV per atom and volumes by 1.5% on average. Its competing phases and elements may have used any of our builds. Put on one zero, their energies agreed within 0.13 meV per atom in nine of ten, but about one magnetic run in fifty ended in another state."}, "notes": ["A learned potential took the relaxation's first steps, and DFT finished it. No distortion of lower symmetry was looked for, except any that an order of spins or orbitals brings, so the crystal may be unstable against one.", "The values with spin–orbit coupling rest on a further run, with no atom moved. All the others leave it out. In our tests on six compounds, our DFT code and VASP differed by 0.01 eV per atom on average in the coupling's effect on the formation energy.", "The hull is built from a list of measured and predicted phases of these elements, in the same method. Most of those were relaxed by a learned potential and then loosely by DFT, which in a few left the potential's cell as it was.", "In our tests the cohesive energies of 22 transition metals missed by 0.4 eV per atom on average, and a compound carries its elements' errors in proportion.", "The states at the Fermi level are averaged over about 0.1 eV.", "A label such as Ti1 counts that element's sites, in the structure's order.", "The formation energy is relative to ω-Ti (lower in r²SCAN than its usual form), fcc Ir and fcc Al.", "Our list of phases has no other structure of this formula, so none was compared."], "structure": {"cell": {"a": 8.899, "b": 5.82, "c": 4.517}, "sites": [["Ti", "2a", 0, 0, 0], ["Ti", "2e", 0.25, 0, 0.4434], ["Ti", "2f", 0.25, 0.5, 0.4289], ["Ir", "4h", 0, 0.2488, 0.5], ["Ir", "4k", 0.25, 0.2526, 0.9273], ["Al", "2b", 0, 0.5, 0]], "relaxed_in": "r²SCAN", "before_relaxation": {"source": "a calculated one from the Alexandria database", "space_group": "Pmma", "cell": {"a": 8.961, "b": 5.841, "c": 4.542}, "sites": [["Ti", "2a", 0, 0, 0], ["Ti", "2e", 0.25, 0, 0.4415], ["Ti", "2f", 0.25, 0.5, 0.4269], ["Ir", "4h", 0, 0.2488, 0.5], ["Ir", "4k", 0.25, 0.2526, 0.9272], ["Al", "2b", 0, 0.5, 0]]}}, "values": {"formation_energy_eV_per_atom": -0.949, "energy_above_hull_meV_per_atom": 69, "cohesive_energy_eV_per_atom": 6.72, "band_gap_eV": 0.0, "states_at_fermi_level_per_eV_per_atom": 0.73, "unenhanced_sommerfeld_coefficient_mJ_per_K2_per_mol_of_atoms": 1.73, "density_g_per_cm3": 13.34, "volume_Å3_per_atom": 14.62, "magnetic_order": "none", "formation_energy_with_spin_orbit_eV_per_atom": -0.937, "band_gap_with_spin_orbit_eV": 0.0, "states_at_fermi_level_with_spin_orbit_per_eV_per_atom": 0.73, "dimensions_of_bonding": 3, "is_polar": false, "nearest_neighbours_Å": {"Ti–Ir": 2.63, "Ir–Al": 2.67}, "neighbours": {"Ti1": "8 Ir (4 at 2.68 and 4 at 2.69 Å), 2 Al at 2.91 Å and 4 Ti (2 at 2.99 and 2 at 3.36 Å)", "Ti2": "8 Ir (2 at 2.63, 4 at 2.67 and 2 at 2.76 Å) and 6 Ti (2 at 2.91, 2 at 2.99 and 2 at 3.36 Å)", "Ti3": "8 Ir (2 at 2.67 and 6 at 2.68 Å), 2 Ti at 2.91 Å and 2 Al at 2.95 Å [anticuboctahedron]", "Ir1": "6 Ti (2 at 2.67 and 4 at 2.68 Å), 2 Al at 2.69 Å and 4 Ir (1 at 2.90, 1 at 2.92 and 2 at 2.95 Å) [cuboctahedron]", "Ir2": "6 Ti at 2.63 to 2.76 Å, 2 Al at 2.67 Å and 4 Ir (1 at 2.88, 1 at 2.94 and 2 at 2.95 Å) [anticuboctahedron]", "Al": "8 Ir (4 at 2.67 and 4 at 2.69 Å) and 4 Ti (2 at 2.91 and 2 at 2.95 Å) [cuboctahedron]"}, "lowest_mixture_of_other_formulas": [{"formula": "Ti5Ir6Al", "space_group": "Immm", "share_of_atoms": 0.75, "formation_energy_eV_per_atom": -0.998, "structure_is_from": "Alexandria"}, {"formula": "Ir2TiAl", "space_group": "I4/mmm", "share_of_atoms": 0.25, "formation_energy_eV_per_atom": -1.078, "structure_is_from": "OQMD"}], "energy_above_that_mixture_meV_per_atom": 69}, "notes_on_the_results": {"notes": ["No lower state came from starting with parallel or opposed spins."]}, "run_times": {"relaxation_and_ground_state": ["The learned potential PET-MAD, first guess at the structure, which DFT may not use (16 atoms): 16 s on 4 vCPUs (AMD EPYC).", "Our DFT code, r²SCAN single point, 3 runs (16 atoms): from 18 s (140 k-points, light settings) to 29 s (36 k-points, spin-polarised) on 4 vCPUs (Intel Xeon), summing to 65 s.", "Our DFT code, r²SCAN single point, 18 runs: from 5 s (16 atoms, 140 k-points, spin-polarised, light settings) to 58 s (32 atoms, 72 k-points, spin-polarised, light settings) on 16 vCPUs, summing to 5.3 min.", "Our DFT code, r²SCAN relaxation (16 atoms, 180 k-points, 6 steps): 27 s on 16 vCPUs (Intel Xeon).", "Our DFT code, r²SCAN single point with band energies (16 atoms, 180 k-points, bands at 192 k-points): 9 s on 16 vCPUs (AMD EPYC).", "Our DFT code, r²SCAN single point with density of states (16 atoms, 108 k-points, 864-point k-mesh for the density of states): 30 s on 16 vCPUs (Intel Xeon).", "Our DFT code, r²SCAN+SOC single point with density of states (16 atoms, 108 k-points, 864-point k-mesh for the density of states): 89 s on 16 vCPUs (Intel Xeon).", "Together these used 2.2 vCPU-hours."]}}